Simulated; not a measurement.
{"formula": "Ta4Fe4Si7", "space_group": "I4/mmm", "property": "phonon-limited electrical resistivity", "method": {"name": "An attempt at harmonic phonons and their coupling to each spin's electrons by linear response in PBEsol, without spin–orbit coupling", "program": "dft", "known_error": "It leaves out magnons and disorder of the spins, and in our tests it gave 0.24 to 0.79 times the measured resistivities of seven magnets that are ordered at 300 K, and Fe's current a polarisation of 21%, against 77% measured in a film (arXiv:2412.20531)."}, "notes": ["It's in PBEsol since we don't run r²SCAN's linear response on magnets.", "The remaining notes are on the crystal's structure and ground state.", "r²SCAN can give a metal moments that are too large, or that the real one lacks, and can choose the wrong order."], "structure": {"cell": {"a": 12.691, "c": 4.867}, "sites": [["Ta", "8h", 0.3665, 0.3665, 0], ["Ta", "8i", 0.1889, 0, 0], ["Fe", "16k", 0.1494, 0.6494, 0.25], ["Si", "4e", 0, 0, 0.2502], ["Si", "8h", 0.2074, 0.2074, 0], ["Si", "8i", 0.4067, 0, 0], ["Si", "8j", 0.2059, 0.5, 0]], "relaxed_in": "r²SCAN", "starting_structure": "a calculated one from the Materials Project"}, "values": {"resistivity_300K_microohm_cm": null}, "ground_state": {"method": "r²SCAN", "program": "dft", "energy_above_hull_meV_per_atom": 0, "magnetic_order": "antiferromagnetic"}, "notes_on_the_results": {"notes": ["No value is given. PBEsol loses its moments, so the response would be of another state than the ground state's. Either state may be the real one."]}, "run_times": {"this_property": ["PBEsol single point (30 atoms, 24 k-points, spin-polarised): 25 s on 4 vCPUs (Intel Xeon).", "PBEsol single point, 2 runs (30 atoms, 320 k-points): 32 s and 67 s (spin-polarised) on 16 vCPUs (Intel Xeon).", "PBEsol relaxation (30 atoms, 160 k-points, spin-polarised, 7 steps): 89 s on 16 vCPUs (Intel Xeon).", "Together these used 52 vCPU-minutes."]}}